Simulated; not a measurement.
{"material": "amorphous SiO₂/largely crystalline HfO₂ with an oxide layer of 75% Pa and 25% B", "family": "dipole layers between amorphous silica and largely crystalline hafnia", "design": {"dopant": "B", "codopant": "Pa", "share": 75}, "added_cations_1e14_per_cm2": {"B": 1.81, "Pa": 5.44}, "method": "Learned potentials made this structure. NEP89 quenched the two films, and PET-MAD relaxed them, and then, with every mass set to 25 u, melted the middle of the stack at 5000 K, held it at 3200 K for 4.5 ps, cooled it to 1400 K in 9 ps and then to 100 K, and relaxed it. r²SCAN at 500 eV (PAW, Γ point, dipole correction) then relaxed it for up to 12 steps, towards 0.12 eV/Å. Atoms tagged 0 stayed where the potentials put them, and those tagged 2 moved as one body. The undoped stacks' and crystalline oxides' values were calculated beforehand in the DFT code, with the same PAW files. A threshold shift is the vacuum step of a blank, which is the same stack with a layer of HfO₂, less this stack's.", "check_against_measurements": "This method missed its check: for six elements, differences between mean shifts were 0.32 V off, where 0.25 was allowed and predicting no change gives 0.44. That supports a large change's direction, and not its size. The other quantities are unchecked. No measured shift was compared for B. No measured shift was compared for Pa.", "limits": "There is no silicon channel, gate metal or fixed charge, and the layer was put at the interface by hand. The potentials have no explicit long-range electrostatics. PET-MAD's energies favour large dipoles more than r²SCAN's do, so it probably exaggerates differences between layers. The slab's free faces can set its gap. The melt's height is fixed by an assumed volume for each oxide, which the added thickness mostly repeats.", "note": "This is one small glass. Its step scatters from glass to glass by 0.6 to 1.2 V, depending on the layer, so only the mean of many is a prediction. A state's shares are as the DFT code divides it among the atoms, and another division would give other shares.", "zero_of_the_shifts": "The blank only adds HfO₂ to HfO₂, which should shift nothing, yet its vacuum step lies 0.26 ± 0.05 V from that of the stack with no layer, for an unknown cause. So the zero of these shifts is unsure by about that much, and those from the blank were mostly more negative than the measured ones. This layer's mean shift is negative from the blank and positive from the stack with no layer, so the calculation doesn't show which way it moves a threshold.", "threshold_shift_of_all_cells_V": {"mean": -0.244, "standard_error": 0.064, "cells": 126, "mean_from_the_stack_with_no_layer": 0.022}, "r2SCAN": {"vacuum_step_hafnia_less_silica_eV": -0.542, "slab_gap_eV": 2.287, "highest_filled_state_shares": {"O": 0.94, "Si": 0.0, "Hf": 0.05, "B": 0.0, "Pa": 0.01}, "lowest_empty_state_shares": {"O": 0.09, "Si": 0.0, "Hf": 0.0, "B": 0.0, "Pa": 0.91}, "threshold_shift_V": -1.076, "largest_force_left_eV_per_angstrom": 0.111, "dopants": {"B": {"effective_coordination_number": 2.97, "oxygen_bond_angstrom": 1.373, "share_of_its_oxygens_on_Si": 0.0, "share_of_its_oxygens_on_Hf": 0.33}, "Pa": {"effective_coordination_number": 5.44, "oxygen_bond_angstrom": 2.179, "share_of_its_oxygens_on_Si": 0.14, "share_of_its_oxygens_on_Hf": 0.62}}, "Si_O_Si_bridges": 45, "oxygens_on_one_Si": 6, "O_O_bonds": 0}, "structure_from_the_learned_potentials": {"cell_angstrom": [10.5, 10.5, 29.0], "elements": "O O O O Si O Si O O O O O Si O O Si Si Si O Si Si O O O Si O Si O O Si O O O Si O O O O O Si Si O O Si O O O O O Si Si O O O O O O Si Si O Si O O O Si Si O O Si O O Si O O Hf Hf O O O O O O O O O Hf Hf O Hf O Hf Hf Hf Hf O O Hf O Hf O O O O O O O O Hf Hf O Hf Hf Hf O O O Hf O O O O O O Hf O Hf O O O O O O Hf Hf O O O Hf O O O O Hf Hf O O O O O O O O B O Pa Pa Pa O Pa O O O O O B Pa O O Pa O", "tags": "10110000110111101011100100001110110111110001000101110100000011100101001011211212112221121211122221221211121222221122222121121111121221211112221211111111111111111111111111", "positions_angstrom": [[2.363, 9.282, 11.886], [8.443, 6.073, 7.58], [9.737, 8.46, 16.454], [3.858, 9.35, 9.753], [9.724, 2.888, 8.061], [2.887, 0.908, 7.765], [4.263, 3.494, 6.733], [10.034, 6.24, 5.57], [1.031, 9.353, 9.681], [2.325, 2.063, 10.006], [4.219, 4.968, 6.066], [9.982, 6.562, 10.003], [3.524, 1.801, 8.968], [3.695, 5.569, 13.016], [1.084, 5.67, 12.085], [7.697, 0.242, 5.591], [1.794, 3.452, 10.629], [8.454, 5.959, 5.946], [9.275, 1.037, 11.796], [2.236, 4.859, 12.969], [4.888, 6.03, 11.997], [3.634, 6.554, 7.928], [2.22, 6.694, 5.764], [1.501, 4.508, 14.34], [1.938, 1.7, 6.679], [7.77, 4.581, 5.356], [6.352, 8.117, 5.85], [4.83, 7.526, 5.706], [7.738, 5.32, 9.898], [5.176, 10.222, 10.247], [6.291, 5.184, 12.146], [3.028, 2.708, 5.977], [8.919, 8.856, 8.818], [9.062, 5.631, 9.003], [8.655, 2.882, 6.873], [9.163, 2.01, 9.318], [5.201, 10.213, 11.859], [2.355, 7.251, 10.114], [0.221, 3.225, 11.008], [9.337, 2.364, 10.902], [7.491, 9.409, 8.234], [9.236, 10.458, 5.147], [0.541, 7.594, 7.664], [2.434, 8.838, 10.307], [6.641, 9.567, 5.118], [3.904, 3.24, 8.325], [10.012, 4.357, 8.696], [6.561, 9.759, 9.535], [6.643, 8.289, 7.433], [3.184, 6.029, 9.448], [7.711, 4.885, 11.456], [5.442, 8.864, 15.353], [7.672, 0.173, 7.225], [0.043, 8.028, 12.122], [0.144, 10.117, 7.432], [0.609, 8.67, 5.263], [5.844, 3.1, 6.562], [0.024, 8.908, 8.512], [0.727, 7.261, 6.064], [7.322, 1.73, 5.038], [10.295, 6.517, 11.613], [2.196, 4.728, 9.655], [4.478, 5.839, 10.423], [1.306, 0.767, 5.507], [0.179, 10.134, 5.802], [1.194, 8.803, 12.996], [0.671, 2.4, 7.48], [2.568, 8.663, 16.615], [3.73, 6.478, 6.33], [7.495, 7.1, 5.304], [4.845, 1.2, 9.65], [7.357, 3.101, 5.945], [8.427, 1.668, 16.669], [2.452, 1.904, 20.116], [7.538, 7.118, 23.534], [1.503, 3.716, 19.916], [0.107, 3.565, 18.414], [8.686, 1.868, 23.961], [8.018, 3.751, 18.164], [9.012, 3.619, 22.148], [5.187, 1.886, 20.313], [5.32, 0.283, 18.266], [3.436, 5.364, 23.959], [1.039, 3.615, 21.956], [1.0, 8.867, 23.914], [1.304, 0.154, 19.85], [9.371, 1.978, 18.522], [8.688, 8.866, 23.962], [6.642, 3.683, 19.85], [6.287, 3.62, 21.949], [1.582, 7.053, 19.989], [3.908, 1.912, 18.63], [9.348, 5.34, 18.572], [7.539, 3.618, 23.535], [3.442, 8.871, 23.958], [6.246, 8.869, 23.903], [4.878, 8.87, 22.428], [7.683, 9.758, 17.695], [10.13, 8.868, 22.439], [3.441, 1.868, 23.957], [3.0, 3.778, 18.388], [3.758, 3.618, 22.14], [7.787, 8.86, 20.02], [8.178, 7.044, 18.204], [5.209, 8.858, 20.209], [3.762, 7.118, 22.148], [10.328, 0.144, 18.378], [4.878, 1.87, 22.428], [7.542, 0.116, 23.535], [0.997, 1.869, 23.916], [10.129, 1.869, 22.44], [2.291, 3.616, 23.538], [6.578, 0.013, 19.826], [9.704, 2.567, 14.329], [9.011, 7.121, 22.143], [6.241, 5.369, 23.906], [2.291, 7.118, 23.539], [6.288, 7.116, 21.947], [1.04, 7.121, 21.954], [5.491, 3.344, 18.214], [3.761, 0.121, 22.141], [2.469, 8.933, 19.995], [0.332, 7.085, 18.354], [2.296, 0.117, 23.54], [10.447, 5.386, 20.284], [6.649, 7.088, 19.724], [3.696, 0.47, 14.563], [10.4, 1.834, 20.344], [7.714, 1.723, 19.678], [0.994, 5.372, 23.907], [5.53, 7.303, 18.0], [8.684, 5.371, 23.958], [4.875, 5.367, 22.43], [4.2, 5.357, 17.868], [6.245, 1.871, 23.902], [3.122, 6.928, 18.623], [7.802, 5.371, 20.069], [9.443, 0.686, 13.718], [10.473, 8.863, 20.316], [9.014, 0.118, 22.149], [1.04, 0.117, 21.959], [6.289, 0.117, 21.949], [9.369, 8.767, 18.588], [10.125, 5.371, 22.434], [0.55, 10.09, 13.697], [5.28, 5.347, 19.922], [2.763, 5.845, 16.414], [10.012, 5.273, 16.546], [8.147, 3.329, 11.508], [2.7, 0.278, 18.274], [5.137, 7.558, 12.461], [5.626, 5.014, 16.275], [4.519, 1.291, 15.287], [7.211, 6.574, 15.198], [6.657, 2.616, 16.448], [9.801, 4.668, 14.545], [3.932, 8.925, 18.221], [8.107, 9.938, 14.427], [1.2, 7.124, 16.145], [4.246, 1.951, 16.447], [10.292, 6.636, 14.422], [5.834, 1.465, 14.83], [2.539, 3.562, 12.054], [2.186, 8.028, 14.016], [6.71, 5.355, 15.512], [4.354, 9.2, 13.603], [7.483, 4.255, 15.064], [8.947, 5.716, 12.227], [7.572, 8.568, 15.968], [2.469, 5.346, 20.451]]}, "structure_after_r2SCAN": {"cell_angstrom": [10.5, 10.5, 29.0], "elements": "O O O O Si O Si O O O O O Si O O Si Si Si O Si Si O O O Si O Si O O Si O O O Si O O O O O Si Si O O Si O O O O O Si Si O O O O O O Si Si O Si O O O Si Si O O Si O O Si O O Hf Hf O O O O O O O O O Hf Hf O Hf O Hf Hf Hf Hf O O Hf O Hf O O O O O O O O Hf Hf O Hf Hf Hf O O O Hf O O O O O O Hf O Hf O O O O O O Hf Hf O O O Hf O O O O Hf Hf O O O O O O O O B O Pa Pa Pa O Pa O O O O O B Pa O O Pa O", "tags": "10110000110111101011100100001110110111110001000101110100000011100101001011211212112221121211122221221211121222221122222121121111121221211112221211111111111111111111111111", "positions_angstrom": [[2.412, 9.378, 11.845], [8.443, 6.073, 7.58], [9.718, 8.601, 16.363], [3.88, 9.368, 9.694], [9.724, 2.888, 8.061], [2.887, 0.908, 7.765], [4.263, 3.494, 6.733], [10.034, 6.24, 5.57], [1.055, 9.342, 9.659], [2.313, 2.058, 9.973], [4.219, 4.968, 6.066], [10.079, 6.561, 9.98], [3.53, 1.799, 8.961], [3.813, 5.567, 12.968], [1.166, 5.628, 12.101], [7.697, 0.242, 5.591], [1.844, 3.466, 10.598], [8.454, 5.959, 5.946], [9.377, 1.093, 11.828], [2.388, 4.824, 12.924], [4.985, 6.078, 11.963], [3.634, 6.554, 7.928], [2.22, 6.694, 5.764], [1.699, 4.422, 14.298], [1.938, 1.7, 6.679], [7.77, 4.581, 5.356], [6.352, 8.117, 5.85], [4.83, 7.526, 5.706], [7.799, 5.396, 9.925], [5.186, 10.236, 10.221], [6.391, 5.258, 12.163], [3.028, 2.708, 5.977], [8.918, 8.844, 8.81], [9.105, 5.657, 8.997], [8.655, 2.882, 6.873], [9.189, 2.022, 9.335], [5.21, 10.224, 11.829], [2.422, 7.268, 10.164], [0.277, 3.274, 11.002], [9.397, 2.404, 10.912], [7.491, 9.409, 8.234], [9.236, 10.458, 5.147], [0.541, 7.594, 7.664], [2.47, 8.869, 10.289], [6.641, 9.567, 5.118], [3.904, 3.24, 8.325], [10.012, 4.357, 8.696], [6.577, 9.77, 9.531], [6.643, 8.289, 7.433], [3.235, 6.055, 9.459], [7.804, 4.939, 11.473], [5.588, 9.046, 15.312], [7.672, 0.173, 7.225], [0.166, 8.026, 12.086], [0.144, 10.117, 7.432], [0.609, 8.67, 5.263], [5.844, 3.1, 6.562], [0.024, 8.908, 8.512], [0.727, 7.261, 6.064], [7.322, 1.73, 5.038], [10.415, 6.518, 11.581], [2.24, 4.758, 9.644], [4.563, 5.868, 10.393], [1.306, 0.767, 5.507], [0.179, 10.134, 5.802], [1.279, 8.841, 12.965], [0.671, 2.4, 7.48], [2.721, 8.766, 16.413], [3.73, 6.478, 6.33], [7.495, 7.1, 5.304], [4.856, 1.218, 9.637], [7.357, 3.101, 5.945], [8.525, 1.662, 16.522], [2.677, 1.946, 19.963], [7.799, 7.14, 23.387], [1.712, 3.745, 19.758], [0.242, 3.587, 18.315], [8.947, 1.89, 23.815], [8.186, 3.795, 17.951], [9.273, 3.642, 22.002], [5.409, 1.944, 20.145], [5.425, 0.255, 18.171], [3.696, 5.386, 23.813], [1.299, 3.637, 21.809], [1.26, 8.89, 23.768], [1.503, 0.204, 19.7], [9.537, 1.98, 18.377], [8.948, 8.888, 23.815], [6.817, 3.71, 19.719], [6.547, 3.642, 21.802], [1.732, 7.072, 19.824], [4.111, 1.954, 18.478], [9.533, 5.395, 18.433], [7.799, 3.64, 23.389], [3.702, 8.894, 23.812], [6.506, 8.892, 23.756], [5.138, 8.892, 22.282], [7.785, 9.823, 17.787], [10.39, 8.891, 22.293], [3.702, 1.891, 23.811], [3.155, 3.801, 18.191], [4.018, 3.64, 21.994], [8.021, 8.839, 20.013], [8.289, 7.088, 18.073], [5.44, 8.862, 20.038], [4.023, 7.141, 22.002], [10.49, 0.158, 18.249], [5.138, 1.892, 22.282], [7.802, 0.139, 23.388], [1.258, 1.892, 23.77], [10.39, 1.891, 22.294], [2.552, 3.639, 23.392], [6.797, 0.003, 19.657], [9.845, 2.682, 14.254], [9.271, 7.143, 21.997], [6.502, 5.391, 23.759], [2.552, 7.14, 23.393], [6.549, 7.139, 21.8], [1.301, 7.143, 21.808], [5.655, 3.457, 18.068], [4.022, 0.143, 21.995], [2.714, 8.936, 19.791], [0.422, 7.17, 18.205], [2.556, 0.14, 23.394], [10.676, 5.45, 20.116], [6.819, 7.087, 19.622], [3.983, 0.628, 14.382], [10.629, 1.837, 20.178], [7.907, 1.765, 19.527], [1.254, 5.395, 23.76], [5.579, 7.245, 17.928], [8.944, 5.393, 23.812], [5.136, 5.39, 22.284], [4.35, 5.403, 17.664], [6.506, 1.893, 23.756], [3.048, 6.957, 18.218], [8.025, 5.372, 19.916], [9.544, 0.772, 13.749], [10.734, 8.895, 20.177], [9.275, 0.14, 22.002], [1.3, 0.139, 21.813], [6.55, 0.14, 21.802], [9.512, 8.806, 18.54], [10.386, 5.394, 22.288], [0.602, 10.099, 13.686], [5.494, 5.377, 19.912], [3.167, 5.845, 16.072], [10.343, 5.308, 16.455], [8.217, 3.38, 11.513], [2.868, 0.319, 18.12], [5.176, 7.612, 12.43], [5.874, 5.062, 16.12], [4.797, 1.492, 15.082], [7.296, 6.781, 15.086], [6.881, 2.853, 16.284], [10.052, 4.75, 14.46], [4.092, 8.97, 18.099], [8.138, 10.045, 14.308], [1.537, 7.108, 16.136], [4.548, 2.007, 16.315], [10.648, 6.7, 14.425], [6.048, 1.851, 14.586], [2.667, 3.549, 11.978], [2.35, 8.105, 13.932], [6.931, 5.528, 15.378], [4.431, 9.252, 13.594], [7.784, 4.483, 14.969], [9.061, 5.76, 12.232], [7.716, 8.736, 15.92], [2.695, 5.398, 20.209]]}, "run_times": ["melt and quench of 2 cells with the learned potential PET-MAD, 64 runs (170 atoms): 2,174 to 5,826 s each on 4 vCPUs (AMD EPYC, Intel Xeon).", "r²SCAN relaxation, 128 runs (170 atoms): 224 to 2,794 s each on 16 vCPUs (AMD EPYC, Intel Xeon).", "HSE06 single point, 4 runs (170 atoms): 547 to 1,471 s each on 16 vCPUs (AMD EPYC, Intel Xeon)."]}